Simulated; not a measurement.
{"formula": "K2Li2P2O7", "space_group": "C2/c", "property": "effective masses", "method": {"name": "r²SCAN without spin–orbit coupling or phonons, as the bare bands' conductivity masses, averaged over each edge's carriers at 300 K", "program": "The DFT code and BoltzTraP2 26.3.1", "known_error": "We have no test on bands as narrow as its holes', whose masses depend strongly on the functional, and whose real carriers often hop as small polarons, while in our tests the electrons' masses of 12 semiconductors were 8% off HSE06's."}, "notes": ["A carrier's mass is the harmonic mean over directions.", "The distance to the next band is the least at one k-point, among the states within 0.1 eV of the edge.", "The remaining notes are on the crystal's structure and ground state.", "The gap in r²SCAN is typically 20 to 30% too narrow, by our tests."], "structure": {"cell": {"a": 9.809, "b": 5.511, "c": 13.408, "beta": 110.29}, "sites": [["K", "8f", 0.0836, 0.1538, 0.1395], ["Li", "8f", 0.2137, 0.3698, 0.5709], ["P", "8f", 0.0863, 0.3515, 0.8652], ["O", "4e", 0, 0.5216, 0.25], ["O", "8f", 0.0282, 0.3027, 0.5852], ["O", "8f", 0.1597, 0.1246, 0.8438], ["O", "8f", 0.191, 0.4469, 0.422]], "relaxed_in": "r²SCAN", "starting_structure": "a calculated one from the Open Quantum Materials Database"}, "values": {"electron_mass_mₑ": 0.58, "electron_masses_by_direction_mₑ": {"at 2° from [101]": 0.55, "at 17° from [10−1]": 0.58, "along b": 0.6}, "electron_density_of_states_mass_mₑ": 0.57, "effective_density_of_conduction_states_at_300_K_per_cm3": 1.1e+19, "conduction_bottom_at": "Γ", "distance_to_the_next_conduction_band_eV": 0.68, "hole_mass_mₑ": 6.1, "hole_masses_by_direction_mₑ": {"at 6° from a": 4.3, "along b": 5.1, "at 6° from the normal to the ab plane": 16}, "hole_density_of_states_mass_mₑ": 5.7, "effective_density_of_valence_states_at_300_K_per_cm3": 3.5e+20, "valence_top_at": "Γ", "distance_to_the_next_valence_band_eV": 0.0}, "ground_state": {"method": "r²SCAN", "program": "dft", "energy_above_hull_meV_per_atom": 0, "magnetic_order": "none"}, "run_times": {"this_property": ["r²SCAN single point with band energies, 5 runs (26 atoms, 32 k-points): from 6 s (bands at 53 k-points) to 38 s (bands at 320 k-points) on 16 vCPUs, summing to 1.9 min.", "r²SCAN single point with band energies (26 atoms, 32 k-points, bands at 12 k-points): 25 s on 4 vCPUs (Intel Xeon).", "BoltzTraP2, band interpolation and Boltzmann transport (26 atoms, 8 bands, 297 irreducible k-points): 16 s on 4 vCPUs (Intel Xeon).", "Together these used 34 vCPU-minutes."]}}